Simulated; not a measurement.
{"formula": "K2Na2ZnAs2", "space_group": "R-3m", "property": "effective masses", "method": {"name": "r²SCAN+rVV10 without spin–orbit coupling or phonons, as the bare bands' conductivity masses, averaged over each edge's carriers at 300 K", "program": "The DFT code and BoltzTraP2 26.3.1", "known_error": "We have no test on bands as narrow as its holes', whose masses depend strongly on the functional, and whose real carriers often hop as small polarons, while in our tests the electrons' masses of 12 semiconductors were 8% off HSE06's."}, "notes": ["A carrier's mass is the harmonic mean over directions.", "The distance to the next band is the least at one k-point, among the states within 0.1 eV of the edge.", "Spin–orbit coupling splits a degenerate valence top, and can make the holes' density-of-states mass lighter."], "caution": "The crystal's structure or ground state is in some doubt; see the notes after the results.", "structure": {"cell": {"a": 5.276, "c": 27.284}, "sites": [["K", "6c", 0, 0, 0.207], ["Na", "6c", 0, 0, 0.3871], ["Zn", "3a", 0, 0, 0], ["As", "6c", 0, 0, 0.0832]], "relaxed_in": "r²SCAN+rVV10", "starting_structure": "a calculated one from the Open Quantum Materials Database"}, "values": {"electron_mass_mₑ": 0.25, "electron_density_of_states_mass_mₑ": 0.24, "effective_density_of_conduction_states_at_300_K_per_cm3": 3e+18, "conduction_bottom_at": "Γ", "distance_to_the_next_conduction_band_eV": 2.16, "hole_mass_mₑ": 3.4, "hole_masses_by_direction_mₑ": {"in the ab plane": 3.2, "along c": 4.1}, "hole_density_of_states_mass_mₑ": 5.6, "effective_density_of_valence_states_at_300_K_per_cm3": 3.4e+20, "valence_top_at": "Γ", "distance_to_the_next_valence_band_eV": 0.0}, "ground_state": {"method": "r²SCAN+rVV10", "program": "dft", "energy_above_hull_meV_per_atom": 42, "magnetic_order": "none"}, "notes_on_the_results": {"notes": ["Two bands meet at the valence top, to within 5 meV.", "The remaining notes are on the crystal's structure and ground state.", "At its size, the gap in r²SCAN+rVV10 is typically 20 to 40% too narrow, by our tests, and can be under half the real one."]}, "run_times": {"this_property": ["r²SCAN+rVV10 single point with band energies, 2 runs (7 atoms, 49 k-points): 14 s (bands at 35 k-points) and 17 s (bands at 51 k-points) on 4 vCPUs (Intel Xeon).", "r²SCAN+rVV10 single point with band energies, 4 runs (7 atoms, 49 k-points): from 7 s to 15 s (both of those: bands at 320 k-points) on 16 vCPUs (Intel Xeon), summing to 45 s.", "BoltzTraP2, band interpolation and Boltzmann transport (7 atoms, 3 bands, 452 irreducible k-points): 14 s on 4 vCPUs (AMD EPYC).", "Together these used 15 vCPU-minutes."]}}